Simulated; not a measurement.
{"title": "Selective deposition: H₂ [hydrogen] on what Ru(tmm)(CO)₃ [tricarbonyl(trimethylenemethane)ruthenium] leaves on amorphous Si₃N₄ with 4.3 NH₂ and 4.3 NH per nm²", "notation": "A star marks what is bound to the surface. ·H marks a molecule or ligand that has taken up a hydrogen. tmm is trimethylenemethane and CO is carbonyl. Where an atom is called the face's, it may be the fragment's.", "series": [{"series": "Selective deposition: H₂ [hydrogen] on what Ru(tmm)(CO)₃ [tricarbonyl(trimethylenemethane)ruthenium] leaves on each surface", "what_changes": "the surface"}, {"series": "Selective deposition: H₂ [hydrogen] on what each precursor leaves on amorphous Si₃N₄ with 4.3 NH₂ and 4.3 NH per nm²", "what_changes": "the precursor"}, {"series": "Selective deposition: each co-reactant on what Ru(tmm)(CO)₃ [tricarbonyl(trimethylenemethane)ruthenium] leaves on amorphous Si₃N₄ with 4.3 NH₂ and 4.3 NH per nm²", "what_changes": "the co-reactant"}], "method": {"slab": "The slab was cut from a glass that learned NEP potentials quenched from the melt, and that r²SCAN+rVV10 relaxed to zero stress. Its lower part is held, and the cut bonds there are capped with H. The learned PET-MAD-S 1.6 annealed both the glass and the slab's top, and r²SCAN+rVV10 then chose among several forms. It carries the product of the fastest first reaction that was found, Ru(tmm)(CO)₃ → Ru(tmm)(CO)₂* + CO. For this record DFT relaxed all but the 39 held atoms of the slab's 120 (RuSi₃₁C₆H₃₄N₄₆O₂), in a periodic cell of 10.73 by 10.87 Å at 87° (1.16 nm²) that is 27.5 Å high.", "dft": "Plane-wave PAW DFT, with a cutoff of 540 eV (around which the plane waves fade out), the Γ point alone, Gaussian smearing of 0.01 eV and a dipole correction. Each gas is one molecule in a box, at the same cutoff. Structures were converged on r²SCAN+rVV10's own forces, to 0.03 eV/Å unless a doubt says otherwise, by our optimiser, in which a learned potential only chooses the next point. Each energy is then a single point with a search for lower electronic states, magnetic ones included. The values in HSE06-D3(BJ), optB88-vdW, rev-vdW-DF2 and ωB97M-V are such single points on r²SCAN+rVV10's structures, and not those methods' own minima or saddles.", "search_for_poses": "The bound state is the lowest unreacted one that the searches for reactions met, so only places near the reacting sites were tried.", "search_for_reactions": "The sorts of reaction were chosen by rule, from the molecule's groups and the face's sites. Each was searched with the potential PET-MAD (PET-MAD-S 1.6, learned from r²SCAN without spin), with D3(BJ) added, from many docked starts at a few sites of each kind, by climbing from half-made bonds and by driving them. A second search with a learned potential proposed further paths. DFT followed the likeliest paths of the likeliest sorts, going by their tops and by how firmly their products are held. A product is its own path's, and a lower one may lie at another site. A saddle has a negative curvature in DFT, and was followed down on both sides. No barrier was searched for between the gas, the bound state and a path's own start. A lower path, or another reaction altogether, may exist.", "warnings": "The optimiser's points go through the program's interface for dynamics, which can warn of a trajectory's energy whenever the search jumps to an unrelated structure. A real change of electronic state at a given structure shows against its single point, and is then listed as a doubt.", "states": "All of these are r²SCAN+rVV10's, unless a key names another method. An atom's number is its place in the cell, and a bonded neighbour is any atom within about 1.3 times the sum of the covalent radii, which at a saddle can be a mere contact. Energies count from the surface before the step, with any arriving gas far away. An imaginary wavenumber is from DFT's curvature along a direction that the optimiser's model gave, so its size is a lower limit. A slab's gap and edges are those of the whole thin slab at its k-points, surface states and underside included, so they aren't the material's own. Where a molecule has no bound empty level, its LUMO is a state of its box. The dipole is the whole cell's, and is positive where its positive end is on top. Lists of vibrations hold the other atoms still, and so can give a smaller imaginary one. Positions are those of the molecule and the atoms that hold it, with the vacuum along +z."}, "known_errors": ["This method's transition states missed our check against measurements: r²SCAN+rVV10 put 18 of 19, mostly of small molecules on silicon and metals, lower against the gas than experiments do, and was off by 0.38 eV on average (76% of their mean size, or 3.7 decades in a rate at 250 °C), and rev-vdW-DF2 by 0.30 eV (59%). A second check judged r²SCAN+rVV10's mean errors by pass marks that we fixed beforehand. Its measurements are mostly of small molecules, and its desorptions mostly of weakly bound ones, near 200 K. The 55 free-energy barriers to desorption from metals were 22% off, mostly too high, which passes, but is no better than guessing one value for all (rev-vdW-DF2 was 30% off, mostly too low, and misses). Without Au and Ag r²SCAN+rVV10's error is 32%, which would miss. The 31 on bare oxides and graphite were 18% off, which passes (rev-vdW-DF2 was 29% off, and misses). The 20 prefactors of desorption were 1.5 decades off, mostly too high, which only just passes, but is no better than guessing one value for all. The 16 free-energy barriers to a first reaction on metals were 26% off, mostly too low, which misses (rev-vdW-DF2 was 26% off, mostly too low, and misses). The 14 free-energy barriers to a layer's decomposition on metals were 51% off, mostly too high, which misses, and is no better than guessing one value for all (rev-vdW-DF2 was 50% off, and misses). The worst was four times too high, in a perfect layer that left its fragments no free site, and 3 more layers gave no value. The 10 chances that a precursor reacts at a collision were 4.2 decades off, too high in 8, which misses, and is no better than guessing one value for all (rev-vdW-DF2 was 4.0 decades off, too high in 8, and misses). About half of those references are our estimates from the dose that saturates a face, whereas the calculation is for its best site. The 12 chances that H₂ or CH₄ reacts at a collision with a metal were 1.6 decades off, too high in 12, which passes (rev-vdW-DF2 was 1.0 decades off, too high in 10, and passes). The 43 full layers' densities were 27% off, which misses. On metals the outcome was right for 42 of 43 molecules that react on heating, and 18 of 27 that leave whole, which misses. Another 5 of its slowest cases hadn't ended. No rate was checked for a precursor of Mo, Ru or Hf, on a native oxide, or for any precursor on a layer.", "In r²SCAN+rVV10, 39 bound states moved by 0.02 eV on average (1% of the binding), and by 0.2 eV at most. The tops of 34 fastest reactions moved by 0.11 eV (11% of the barrier): four were lower by 0.1 to 0.5 eV, and three were higher, the worst by 0.8 and 1.2 eV. Once a slower reaction's top fell by 0.5 eV, which made it the fastest. Both searches share their potentials and their rules for sites, so they can miss the same path.", "Outside the rates, energies are electronic ones, extrapolated to no smearing, with no zero-point, thermal or entropy terms and no spin–orbit coupling. They hold for this slab and coverage, and the slab's size wasn't varied for this case.", "The face is one ideal slab, without steps, defects or impurities other than any that its description names, and it carries one such molecule in each cell.", "These are calculated steps on ideal slabs, and no forecast of whether or where a film grows, even where the methods agree. A rule that we built on such steps called 22 of 50 published cases of selective deposition rightly (44%), where always saying “no selectivity” gets 25.", "The Si₃N₄ slab isn't in its lowest form. The values here count from the slab as it was prepared, unless they say otherwise."], "doubts": ["This is one patch of 1.2 nm² of one glass, whose sites differ from each other and from other patches'. Its top has tetrahedra that share an edge, which may be unusually reactive."], "binding": {"value": {"quantity": "adsorption energy, which is negative where it binds. With its sign turned it's the barrier to desorption, if none lies in the way of adsorption", "eV": {"r²SCAN+rVV10": -0.1, "HSE06-D3(BJ)": -0.11, "optB88-vdW": -0.12, "rev-vdW-DF2": -0.09, "ωB97M-V": -0.11}, "agreement": "The slab's 5 methods with dispersion agree on the sign, and span 0.03 eV, about a value near zero."}, "held_by": "no bond or hydrogen bond, going by distances", "shortest_distances_Å": {"its H to the face's H": 2.43}, "states": {"the surface alone": {"bonded_neighbours_Å": {"H99": "N97 1.02", "H101": "N100 1.01"}, "bader_charges_e": {"H99": 0.38, "H101": 0.38}, "gap_eV": {"r²SCAN+rVV10": 3.73, "HSE06-D3(BJ)": 4.7}, "band_edges_from_the_vacuum_eV": {"r²SCAN+rVV10": {"highest_filled": -5.47, "lowest_empty": -1.74}, "HSE06-D3(BJ)": {"highest_filled": -6.09, "lowest_empty": -1.39}}, "dipole_e_Å": -0.15}, "the free molecule": {"bonded_neighbours_Å": {"H121": "H122 0.74"}, "bader_charges_e": {"H121": 0.0}, "homo_lumo_gap_eV": {"r²SCAN+rVV10": 10.91, "HSE06-D3(BJ)": 11.49}}, "the bound molecule": {"bonded_neighbours_Å": {"H99": "N97 1.02", "H101": "N100 1.01", "H121": "H122 0.75"}, "bader_charges_e": {"H99": 0.38, "H101": 0.39, "H121": -0.01, "sum over the atoms from the gas": 0.0}, "gap_eV": {"r²SCAN+rVV10": 3.77, "HSE06-D3(BJ)": 4.79}, "dipole_e_Å": -0.14}}, "vibrations": {"method": "r²SCAN+rVV10, harmonic, with imaginary wavenumbers written as negative", "moving_atoms": "H2", "zero_point_energy_less_the_reactants_eV": 0.06, "wavenumbers_per_cm": [4356, 345, 253, 196, 158, 104]}, "positions_Å": "N97 1.41 5.08 13.98; H99 0.53 4.86 14.44; N100 -3.61 7.77 14.06; H101 -3.00 8.02 14.82; H121 -1.09 6.44 15.30; H122 -0.73 6.47 15.96"}, "reactions": [{"sort": "displacement of the whole fragment from the face", "equation": "Ru(tmm)(CO)₂* + H₂ → Ru(tmm)(CO)₂(H₂), which leaves the face", "reacting_bonds": {"where_the_path's_search_began": "at the grafted Ru", "bonds_to_form": ["Ru106–H122"], "bonds_to_break": ["Ru106–N97"], "pairs_that_the_search_drew_together": ["Ru106–H121"], "bonds_free_to_break_or_stay": ["H121–H122"]}, "outcome": "One saddle was found on the path.", "doubts": ["Some of these results are doubtful; see the notes after them."], "values": [{"quantity": "barrier, from the bound molecule to the highest saddle", "eV": {"r²SCAN+rVV10": 0.99, "HSE06-D3(BJ)": 1.06, "optB88-vdW": 0.93, "rev-vdW-DF2": 0.94, "ωB97M-V": 1.02}, "agreement": "The slab's 5 methods with dispersion span 0.13 eV, or 13% of r²SCAN+rVV10's value."}, {"quantity": "energy of the highest saddle, from the reactants apart", "eV": {"r²SCAN+rVV10": 0.9, "HSE06-D3(BJ)": 0.95, "optB88-vdW": 0.81, "rev-vdW-DF2": 0.85, "ωB97M-V": 0.9}, "agreement": "The slab's 5 methods with dispersion agree on the sign, and span 0.14 eV, or 16% of r²SCAN+rVV10's value."}, {"quantity": "reaction energy with all the products on the surface, from the reactants apart", "eV": {"r²SCAN+rVV10": 0.15, "HSE06-D3(BJ)": 0.11, "optB88-vdW": 0.18, "rev-vdW-DF2": 0.15, "ωB97M-V": 0.11}, "agreement": "The slab's 5 methods with dispersion agree on the sign, and span 0.07 eV, or 47% of r²SCAN+rVV10's value."}, {"quantity": "reaction energy with the by-product in the gas, from the reactants apart", "eV": {"r²SCAN+rVV10": 0.85, "HSE06-D3(BJ)": 0.94, "optB88-vdW": 1.0, "rev-vdW-DF2": 0.76, "ωB97M-V": 0.84}, "agreement": "The slab's 5 methods with dispersion agree on the sign, and span 0.24 eV, or 28% of r²SCAN+rVV10's value."}, {"quantity": "desorption energy of the by-product, which includes the surface's relaxation afterwards, with no barrier searched for", "eV": {"r²SCAN+rVV10": 0.7, "HSE06-D3(BJ)": 0.83, "optB88-vdW": 0.81, "rev-vdW-DF2": 0.61, "ωB97M-V": 0.74}, "agreement": "The slab's 5 methods with dispersion agree on the sign, and span 0.22 eV, or 31% of r²SCAN+rVV10's value."}], "states": [{"state": "the path's start", "is": "a minimum", "energy_eV": 0.35, "lengths_Å": {"Ru106–H122": 3.86, "Ru106–N97": 2.31, "Ru106–H121": 3.19, "H121–H122": 0.75}}, {"state": "the saddle", "is": "a saddle", "energy_eV": 0.9, "lengths_Å": {"Ru106–H122": 2.48, "Ru106–N97": 3.01, "Ru106–H121": 2.58, "H121–H122": 0.75}, "angles_deg": {"N97–Ru106–H122": 65, "H121–H122–Ru106": 89}, "imaginary_wavenumber_per_cm": 70, "bonded_neighbours_Å": {"N97": "H98 1.01, H99 1.02, Si63 1.75", "Ru106": "C119 1.87, C117 1.89, C108 2.07, C110 2.13, C109 2.25, C107 2.29", "H121": "H122 0.75", "H122": "H121 0.75"}, "bader_charges_e": {"N97": -1.54, "Ru106": 0.86, "H121": 0.03, "H122": -0.04}, "gap_eV": {"r²SCAN+rVV10": 2.52, "HSE06-D3(BJ)": 3.56}, "dipole_e_Å": 0.25}, {"state": "the path's end", "is": "a minimum", "energy_eV": 0.15, "lengths_Å": {"Ru106–H122": 1.78, "Ru106–N97": 3.74, "Ru106–H121": 1.79, "H121–H122": 0.85}, "bonded_neighbours_Å": {"N97": "H98 1.01, H99 1.01, Si63 1.73", "Ru106": "H122 1.78, H121 1.79, C119 1.88, C117 1.90, C108 2.07, C110 2.20, C109 2.24, C107 2.25", "H121": "H122 0.85, Ru106 1.79", "H122": "H121 0.85, Ru106 1.78"}, "bader_charges_e": {"N97": -1.55, "Ru106": 0.82, "H121": 0.06, "H122": -0.04}, "gap_eV": {"r²SCAN+rVV10": 3.47, "HSE06-D3(BJ)": 4.53}, "dipole_e_Å": 0.3}, {"state": "the surface after the step", "is": "a minimum", "bonded_neighbours_Å": {"N97": "H98 1.01, H99 1.01, Si63 1.72"}, "bader_charges_e": {"N97": -1.57}, "gap_eV": {"r²SCAN+rVV10": 3.77, "HSE06-D3(BJ)": 4.4}, "band_edges_from_the_vacuum_eV": {"r²SCAN+rVV10": {"highest_filled": -4.53, "lowest_empty": -0.76}, "HSE06-D3(BJ)": {"highest_filled": -5.15, "lowest_empty": -0.75}}, "dipole_e_Å": 0.48}, {"state": "the leaving gas", "is": "a molecule of RuC₆H₈O₂", "lengths_Å": {"Ru106–H122": 1.77, "Ru106–H121": 1.77, "H121–H122": 0.85}, "bonded_neighbours_Å": {"Ru106": "H121 1.77, H122 1.77, C119 1.90, C117 1.90, C108 2.07, C110 2.19, C109 2.25, C107 2.25", "H121": "H122 0.85, Ru106 1.77", "H122": "H121 0.85, Ru106 1.77"}, "bader_charges_e": {"Ru106": 0.8, "H121": -0.01, "H122": -0.01}, "homo_lumo_gap_eV": {"r²SCAN+rVV10": 5.03, "HSE06-D3(BJ)": 5.94}}], "vibrations_at_its_top": {"method": "r²SCAN+rVV10, harmonic, with imaginary wavenumbers written as negative", "moving_atoms": "C6H10NO2Ru", "zero_point_energy_less_the_reactants_eV": 0.03, "wavenumbers_per_cm": [4237, 3570, 3470, 3218, 3207, 3205, 3123, 3114, 3106, 2039, 1978, 1550, 1504, 1500, 1486, 1380, 1352, 1049, 1041, 1005, 967, 953, 924, 882, 844, 836, 795, 771, 736, 692, 616, 583, 567, 531, 507, 491, 487, 469, 462, 437, 412, 404, 354, 346, 331, 294, 257, 226, 212, 159, 110, 101, 88, 83, 56, 42, 35, 32, 28, -91]}, "positions_Å": {"the saddle": "Si63 1.46 4.26 12.39; N97 1.48 4.97 13.98; H98 0.89 5.78 14.08; H99 1.26 4.30 14.71; Ru106 3.14 6.09 16.23; C107 5.23 5.20 16.56; C108 4.20 4.81 17.46; C109 3.17 3.96 16.96; C110 3.71 5.90 18.28; H111 5.96 5.92 16.89; H112 5.54 4.52 15.78; H113 2.34 3.70 17.61; H114 3.40 3.26 16.17; H115 2.88 5.71 18.94; H116 4.42 6.64 18.62; C117 3.70 7.88 15.99; O118 4.09 8.96 15.96; C119 1.34 6.47 16.56; O120 0.26 6.69 16.88; H121 3.88 6.04 13.76; H122 4.39 5.64 14.13", "the surface after the step": "Si63 1.47 4.26 12.40; N97 1.61 4.98 13.95; H98 1.29 5.93 14.07; H99 1.37 4.40 14.75"}, "notes_on_the_results": {"doubts": ["The path's start lies 0.45 eV above the adsorbed complex. No path up to it was converged, so a higher saddle may lie there."]}}, {"sort": "transfer of its hydrogen to the fragment's tmm", "equation": "Ru(tmm)(CO)₂* + H₂ → RuH(CO)₂(tmm·H)*, and then RuC₆H₈O₂ leaves to the gas", "reacting_bonds": {"where_the_path's_search_began": "with its hydrogen going to a CH₂ bonded to one C and one Ru", "bonds_to_form": ["H122–C107", "Ru106–H121"], "bonds_to_break": ["H121–H122"], "bonds_free_to_break_or_stay": ["Ru106–C107"]}, "outcome": "Two saddles were found on the path. The product has a lower form, which a learned potential found and DFT relaxed, and the way to it wasn't calculated. The reaction energy is that form's. The by-product was then taken away and the rest relaxed by DFT, with no saddle for its leaving searched for.", "doubts": ["Some of these results are doubtful; see the notes after them."], "values": [{"quantity": "barrier, from the bound molecule to the highest saddle", "eV": {"r²SCAN+rVV10": 1.0, "HSE06-D3(BJ)": 1.06, "optB88-vdW": 0.95, "rev-vdW-DF2": 0.94, "ωB97M-V": 1.05}, "agreement": "The slab's 5 methods with dispersion span 0.12 eV, or 12% of r²SCAN+rVV10's value."}, {"quantity": "energy of the highest saddle, from the reactants apart", "eV": {"r²SCAN+rVV10": 0.9, "HSE06-D3(BJ)": 0.95, "optB88-vdW": 0.83, "rev-vdW-DF2": 0.85, "ωB97M-V": 0.94}, "agreement": "The slab's 5 methods with dispersion agree on the sign, and span 0.12 eV, or 13% of r²SCAN+rVV10's value."}, {"quantity": "reaction energy with all the products on the surface, from the reactants apart", "eV": {"r²SCAN+rVV10": -0.22, "HSE06-D3(BJ)": -0.28, "optB88-vdW": -0.18, "rev-vdW-DF2": -0.19, "ωB97M-V": -0.31}, "agreement": "The slab's 5 methods with dispersion agree on the sign, and span 0.13 eV, or 59% of r²SCAN+rVV10's value."}, {"quantity": "reaction energy with the by-product in the gas, from the reactants apart", "eV": {"r²SCAN+rVV10": 0.38, "HSE06-D3(BJ)": 0.43, "optB88-vdW": 0.54, "rev-vdW-DF2": 0.35, "ωB97M-V": 0.34}, "agreement": "The slab's 5 methods with dispersion agree on the sign, and span 0.20 eV, or 53% of r²SCAN+rVV10's value."}, {"quantity": "desorption energy of the by-product, which includes the surface's relaxation afterwards, with no barrier searched for", "eV": {"r²SCAN+rVV10": 0.61, "HSE06-D3(BJ)": 0.71, "optB88-vdW": 0.72, "rev-vdW-DF2": 0.54, "ωB97M-V": 0.65}, "agreement": "The slab's 5 methods with dispersion agree on the sign, and span 0.18 eV, or 30% of r²SCAN+rVV10's value."}], "notes": ["Where two minima follow each other on the path, the saddle between them wasn't located. They can differ in conformation or in bonding."], "states": [{"state": "saddle 1", "is": "a saddle", "energy_eV": 0.9, "lengths_Å": {"H122–C107": 2.8, "Ru106–H121": 2.68, "H121–H122": 0.76, "Ru106–C107": 2.27}, "angles_deg": {"H121–H122–C107": 155, "Ru106–C107–H122": 53, "H122–H121–Ru106": 52, "C107–Ru106–H121": 90}, "imaginary_wavenumber_per_cm": 174, "bonded_neighbours_Å": {"Ru106": "C119 1.87, C117 1.89, C108 2.06, C110 2.13, C109 2.25, C107 2.27", "C107": "H111 1.08, H112 1.09, C108 1.42, Ru106 2.27", "H121": "H122 0.76", "H122": "H121 0.76"}, "bader_charges_e": {"Ru106": 0.83, "C107": -0.17, "H121": -0.01, "H122": 0.0, "sum over the atoms from the gas": -0.01}, "gap_eV": {"r²SCAN+rVV10": 2.34, "HSE06-D3(BJ)": 3.36}, "dipole_e_Å": 0.07, "other_bonds_since_the_reactants": "N97–Ru106 parted"}, {"state": "the settled product", "bonded_neighbours_Å": {"Ru106": "H121 1.54, C117 1.87, C119 1.88, C109 2.21, C110 2.22, C108 2.24", "C107": "H111 1.09, H122 1.09, H112 1.09, C108 1.50", "H121": "Ru106 1.54", "H122": "C107 1.09"}, "bader_charges_e": {"Ru106": 0.75, "C107": 0.03, "H121": -0.06, "H122": 0.01}, "gap_eV": {"r²SCAN+rVV10": 1.67, "HSE06-D3(BJ)": 2.65}, "dipole_e_Å": 0.5}, {"state": "the product without its by-product", "gap_eV": {"r²SCAN+rVV10": 3.76, "HSE06-D3(BJ)": 4.39}, "dipole_e_Å": 0.49}], "notes_on_the_results": {"doubts": ["Its by-product was taken away and the rest relaxed. A short scan of any bond that held it met nothing harder than the reaction itself, but no saddle was searched for, so the rate is an upper limit."]}}, {"sort": "displacement of the fragment's CO", "equation": "Ru(tmm)(CO)₂* + H₂ → Ru(tmm)(CO)(H₂)* + CO", "reacting_bonds": {"where_the_path's_search_began": "at the grafted Ru", "bonds_to_form": ["Ru106–H122"], "bonds_to_break": ["Ru106–C117"], "pairs_that_the_search_drew_together": ["Ru106–H121"], "bonds_free_to_break_or_stay": ["H121–H122"]}, "outcome": "Two saddles were found on the path. Another proposed path has a saddle 0.85 eV lower in r²SCAN+rVV10, but was passed over, as its product was poorer or its other stages higher or not found.", "values": [{"quantity": "barrier, from the bound molecule to the highest saddle", "eV": {"r²SCAN+rVV10": 1.97, "HSE06-D3(BJ)": 2.01, "optB88-vdW": 1.95, "rev-vdW-DF2": 1.97, "ωB97M-V": 2.17}, "agreement": "The slab's 5 methods with dispersion span 0.22 eV, or 11% of r²SCAN+rVV10's value."}, {"quantity": "energy of the highest saddle, from the reactants apart", "eV": {"r²SCAN+rVV10": 1.87, "HSE06-D3(BJ)": 1.9, "optB88-vdW": 1.82, "rev-vdW-DF2": 1.88, "ωB97M-V": 2.06}, "agreement": "The slab's 5 methods with dispersion agree on the sign, and span 0.24 eV, or 13% of r²SCAN+rVV10's value."}, {"quantity": "reaction energy with all the products on the surface, from the reactants apart", "eV": {"r²SCAN+rVV10": 1.21, "HSE06-D3(BJ)": 1.05, "optB88-vdW": 1.2, "rev-vdW-DF2": 1.24, "ωB97M-V": 0.81}, "agreement": "The slab's 5 methods with dispersion agree on the sign, and span 0.43 eV, or 36% of r²SCAN+rVV10's value."}, {"quantity": "reaction energy with the by-product in the gas, from the reactants apart", "eV": {"r²SCAN+rVV10": 1.41, "HSE06-D3(BJ)": 1.27, "optB88-vdW": 1.45, "rev-vdW-DF2": 1.42, "ωB97M-V": 1.02}, "agreement": "The slab's 5 methods with dispersion agree on the sign, and span 0.43 eV, or 30% of r²SCAN+rVV10's value."}, {"quantity": "desorption energy of the by-product, which includes the surface's relaxation afterwards, with no barrier searched for", "eV": {"r²SCAN+rVV10": 0.2, "HSE06-D3(BJ)": 0.22, "optB88-vdW": 0.25, "rev-vdW-DF2": 0.18, "ωB97M-V": 0.21}, "agreement": "The slab's 5 methods with dispersion agree on the sign, and span 0.07 eV, or 35% of r²SCAN+rVV10's value."}], "notes": ["Where two minima follow each other on the path, the saddle between them wasn't located. They can differ in conformation or in bonding.", "HSE06-D3(BJ)'s values are less sure, since the program warned of saddle 1 (dispersion reference change)."], "states": [{"state": "saddle 2", "is": "a saddle", "energy_eV": 1.87, "lengths_Å": {"Ru106–H122": 1.76, "Ru106–C117": 2.6, "Ru106–H121": 1.72, "H121–H122": 0.89}, "angles_deg": {"C117–Ru106–H122": 68, "H121–H122–Ru106": 73}, "imaginary_wavenumber_per_cm": 145, "bonded_neighbours_Å": {"Ru106": "H121 1.72, H122 1.76, C119 1.78, C109 2.14, C110 2.14, C108 2.29, N97 2.28", "C117": "O118 1.13", "H121": "H122 0.89, Ru106 1.72", "H122": "H121 0.89, Ru106 1.76"}, "bader_charges_e": {"Ru106": 0.83, "C117": 1.08, "H121": -0.01, "H122": -0.06}, "gap_eV": {"r²SCAN+rVV10": 2.12, "HSE06-D3(BJ)": 2.83}, "dipole_e_Å": 0.03, "other_bonds_since_the_reactants": "Ru106–C107 parted"}, {"state": "the path's end", "is": "a minimum", "energy_eV": 1.21, "lengths_Å": {"Ru106–H122": 1.74, "Ru106–C117": 3.95, "Ru106–H121": 1.7, "H121–H122": 0.9}, "bonded_neighbours_Å": {"Ru106": "H121 1.70, H122 1.74, C119 1.84, C108 2.06, C109 2.17, C110 2.19, C107 2.30, N97 2.26", "C117": "O118 1.13", "H121": "H122 0.90, Ru106 1.70", "H122": "H121 0.90, Ru106 1.74"}, "bader_charges_e": {"Ru106": 0.81, "C117": 1.19, "H121": 0.0, "H122": -0.07}, "gap_eV": {"r²SCAN+rVV10": 2.92, "HSE06-D3(BJ)": 4.12}, "dipole_e_Å": 0.11}, {"state": "the surface after the step", "is": "a minimum", "lengths_Å": {"Ru106–H122": 1.74, "Ru106–H121": 1.7, "H121–H122": 0.9}, "bonded_neighbours_Å": {"Ru106": "H121 1.70, H122 1.74, C119 1.84, C108 2.06, C109 2.17, C110 2.19, C107 2.29, N97 2.27", "H121": "H122 0.90, Ru106 1.70", "H122": "H121 0.90, Ru106 1.74"}, "bader_charges_e": {"Ru106": 0.81, "H121": 0.0, "H122": -0.08}, "gap_eV": {"r²SCAN+rVV10": 3.81, "HSE06-D3(BJ)": 4.69}, "band_edges_from_the_vacuum_eV": {"r²SCAN+rVV10": {"highest_filled": -5.1, "lowest_empty": -1.29}, "HSE06-D3(BJ)": {"highest_filled": -5.73, "lowest_empty": -1.04}}, "dipole_e_Å": 0.09}]}], "rates": {"about": "Rates are by transition-state theory, from each named method's energies on r²SCAN+rVV10's structures, with a value for each temperature. The spread is the range of the methods' logarithms. rev-vdW-DF2 and optB88-vdW are close kin, so their agreement shows little. Gases are ideal, with their translation, rigid rotation, symmetry number and spin. Calculated vibrations are r²SCAN+rVV10's harmonic ones, of the whole molecule and of the surface's light atoms that it engages. A small imaginary one counts as real, and any under 50 cm⁻¹ is raised to that. Every site is taken to cover 0.2 nm², to match the calculated one, to ignore its neighbours and to trap each molecule that strikes it while it's empty. Desorption follows from that by detailed balance. “At once” marks a constant over kT/h, about 10¹³ s⁻¹, where this theory fails and no spread is given. A reaction's rate is how fast an unreacted site is converted for good, if that were its only reaction. A product can fall back until its by-product leaves, or until a further step uses it up, which is assumed to take a second. Only the time that a site spends unreacted is counted, so a rate can exceed that step's. The rate includes the wait for a molecule, so it can't exceed the collisions, and methods that all reach that limit may still differ on the barrier. Tunnelling, other conformers and a weakly bound molecule's free gliding are left out, so the spread isn't the whole error. These are single steps on an ideal face, and not rates of growth.", "celsius": [150, 250, 350, 450], "gas_pressure_Pa": 10, "log10_collisions_with_a_site_per_second": [5.3, 5.2, 5.2, 5.1], "the_whole_molecule": {"vibrations": "calculated", "entropy_of_adsorption_J_per_mol_K_at_250_C_and_1_bar": -79, "desorption": {"log10_rate_constant_per_second": {"r²SCAN+rVV10": ["at once", "at once", 13.1, 13.0], "rev-vdW-DF2": ["at once", "at once", 13.1, 13.1], "optB88-vdW": [12.7, 12.8, 12.8, 12.9], "HSE06-D3(BJ)": [12.9, 12.9, 13.0, 12.9], "ωB97M-V": [12.8, 12.9, 12.9, 12.9], "spread": [null, null, 0.3, 0.2]}}, "log10_share_of_sites_taken_if_it_did_not_react": {"r²SCAN+rVV10": [-7.8, -7.9, -7.9, -7.9], "rev-vdW-DF2": [-7.8, -7.9, -7.9, -7.9], "optB88-vdW": [-7.5, -7.6, -7.7, -7.7], "HSE06-D3(BJ)": [-7.6, -7.7, -7.8, -7.8], "ωB97M-V": [-7.6, -7.7, -7.7, -7.8], "spread": [0.3, 0.3, 0.2, 0.2]}}, "reactions": [{"equation": "Ru(tmm)(CO)₂* + H₂ → Ru(tmm)(CO)₂(H₂), which leaves the face", "vibrations": "calculated", "over_its_transition_state_from_the_bound_molecule": {"log10_prefactor_per_second_at_250_C": 12.8, "arrhenius_activation_energy_eV_at_250_C": {"r²SCAN+rVV10": 0.98, "rev-vdW-DF2": 0.93, "optB88-vdW": 0.92, "HSE06-D3(BJ)": 1.05, "ωB97M-V": 1.0}, "log10_rate_constant_per_second": {"r²SCAN+rVV10": [1.1, 3.4, 4.9, 6.0], "rev-vdW-DF2": [1.7, 3.8, 5.3, 6.3], "optB88-vdW": [1.8, 3.9, 5.3, 6.4], "HSE06-D3(BJ)": [0.3, 2.7, 4.3, 5.5], "ωB97M-V": [0.8, 3.1, 4.7, 5.8], "spread": [1.5, 1.2, 1.0, 0.9]}}, "log10_reverse_rate_constant_per_second": {"r²SCAN+rVV10": [5.1, 6.7, 7.9, 8.7], "rev-vdW-DF2": [5.6, 7.2, 8.2, 9.0], "optB88-vdW": [6.5, 7.9, 8.8, 9.5], "HSE06-D3(BJ)": [3.9, 5.8, 7.1, 8.0], "ωB97M-V": [4.5, 6.2, 7.5, 8.3], "spread": [2.6, 2.1, 1.7, 1.5]}, "desorption_of_its_by_product": {"log10_prefactor_per_second_at_250_C": 17.8, "arrhenius_activation_energy_eV_at_250_C": {"r²SCAN+rVV10": 0.59, "rev-vdW-DF2": 0.5, "optB88-vdW": 0.7, "HSE06-D3(BJ)": 0.72, "ωB97M-V": 0.63}, "log10_rate_constant_per_second": {"r²SCAN+rVV10": [10.8, 12.2, 13.1, "at once"], "rev-vdW-DF2": [11.9, 13.0, "at once", "at once"], "optB88-vdW": [9.4, 11.0, 12.1, 12.9], "HSE06-D3(BJ)": [9.2, 10.8, 12.0, 12.7], "ωB97M-V": [10.3, 11.8, 12.7, "at once"], "spread": [2.7, 2.2, null, null]}}, "log10_chance_that_a_colliding_molecule_reacts_before_it_leaves": {"r²SCAN+rVV10": [-11.9, -9.7, -8.2, -7.1], "rev-vdW-DF2": [-11.4, -9.3, -7.8, -6.8], "optB88-vdW": [-10.9, -8.9, -7.5, -6.5], "HSE06-D3(BJ)": [-12.6, -10.3, -8.6, -7.5], "ωB97M-V": [-12.0, -9.8, -8.3, -7.1], "spread": [1.7, 1.4, 1.1, 1.0]}, "log10_rate_per_site_per_second_if_it_were_the_only_reaction": {"r²SCAN+rVV10": [-6.6, -4.5, -3.0, -1.9], "rev-vdW-DF2": [-6.1, -4.1, -2.7, -1.6], "optB88-vdW": [-5.6, -3.7, -2.3, -1.3], "HSE06-D3(BJ)": [-7.3, -5.0, -3.5, -2.3], "ωB97M-V": [-6.7, -4.6, -3.1, -2.0], "spread": [1.7, 1.3, 1.2, 1.0]}}, {"equation": "Ru(tmm)(CO)₂* + H₂ → RuH(CO)₂(tmm·H)*, and then RuC₆H₈O₂ leaves to the gas", "vibrations": "calculated", "over_its_transition_state_from_the_bound_molecule": {"log10_prefactor_per_second_at_250_C": 12.0, "log10_rate_constant_per_second": {"r²SCAN+rVV10": [0.1, 2.4, 3.9, 5.1], "rev-vdW-DF2": [0.8, 3.0, 4.4, 5.5], "optB88-vdW": [0.7, 2.9, 4.3, 5.4], "HSE06-D3(BJ)": [-0.5, 1.9, 3.5, 4.7], "ωB97M-V": [-0.5, 1.9, 3.5, 4.7], "spread": [1.3, 1.1, 0.9, 0.8]}}, "log10_rate_per_site_per_second_if_it_were_the_only_reaction": {"r²SCAN+rVV10": [-7.6, -5.5, -3.9, -2.8], "rev-vdW-DF2": [-7.0, -4.9, -3.5, -2.5], "optB88-vdW": [-6.7, -4.7, -3.3, -2.3], "HSE06-D3(BJ)": [-8.2, -5.9, -4.3, -3.1], "ωB97M-V": [-8.0, -5.8, -4.2, -3.1], "spread": [1.5, 1.2, 1.0, 0.8]}}, {"equation": "Ru(tmm)(CO)₂* + H₂ → Ru(tmm)(CO)(H₂)* + CO", "vibrations": "calculated", "over_its_transition_state_from_the_bound_molecule": {"log10_prefactor_per_second_at_250_C": 11.5, "log10_rate_constant_per_second": {"r²SCAN+rVV10": [-11.8, -7.3, -4.3, -2.1], "rev-vdW-DF2": [-11.8, -7.3, -4.3, -2.1], "optB88-vdW": [-11.5, -7.1, -4.1, -2.0], "HSE06-D3(BJ)": [-12.3, -7.7, -4.6, -2.4], "ωB97M-V": [-14.1, -9.2, -5.9, -3.5], "spread": [2.6, 2.1, 1.8, 1.5]}}, "log10_rate_per_site_per_second_if_it_were_the_only_reaction": {"r²SCAN+rVV10": [-19.5, -15.2, -12.2, -10.0], "rev-vdW-DF2": [-19.6, -15.2, -12.2, -10.1], "optB88-vdW": [-19.0, -14.7, -11.8, -9.7], "HSE06-D3(BJ)": [-19.9, -15.5, -12.4, -10.2], "ωB97M-V": [-21.7, -16.9, -13.7, -11.3], "spread": [2.7, 2.2, 1.9, 1.6]}}]}, "notes_on_the_results": {"doubts": ["The fragment is taken as given. By r²SCAN+rVV10 at 250 °C and 10 Pa it forms at 10^-9.6 s⁻¹ for each site."]}, "run_times": ["r²SCAN+rVV10 relaxation, with the learned potential PET-MAD choosing the steps, 15 runs (105 to 122 atoms): 30 to 181 s each on 16 vCPUs (AMD EPYC, Intel Xeon).", "r²SCAN+rVV10 single point, with a search for lower electronic states, 30 runs (105 to 122 atoms): 36 to 261 s each on 16 vCPUs (AMD EPYC, Intel Xeon).", "r²SCAN+rVV10 relaxation of a molecule in the DFT code, with the learned potential PET-MAD choosing the steps, 4 runs (2 to 17 atoms): 13 to 153 s each on 8 vCPUs (AMD EPYC, Intel Xeon).", "r²SCAN+rVV10 single point of a molecule in the DFT code, with a search for lower electronic states, 4 runs (2 to 17 atoms): 18 to 103 s each on 8 vCPUs (AMD EPYC, Intel Xeon).", "search for the step's paths with the learned potential PET-MAD and D3(BJ), 3 runs (122 atoms): 4,605 to 9,973 s each on 16 vCPUs (AMD EPYC, Intel Xeon).", "first guesses at the step's saddles with the learned potential PET-MAD and D3(BJ), 3 runs (122 atoms): 337 to 410 s each on 16 vCPUs (AMD EPYC, Intel Xeon).", "searches for saddles and their ends with a learned potential, and not DFT, 9 runs (122 atoms): 14 to 555 s each on one shared H100.", "turning groups about their bonds, with no energies, 3 runs: 3 to 4 s each on 4 vCPUs (AMD EPYC, Intel Xeon).", "checks of the proposed structures with the learned potential PET-MAD and D3(BJ), 3 runs (122 atoms): 249 to 541 s each on 8 vCPUs (AMD EPYC).", "r²SCAN+rVV10 search for saddles and their ends in the DFT code, with the learned potential PET-MAD choosing the steps, 2 runs (122 atoms): 845 to 1,975 s each on 16 vCPUs (AMD EPYC).", "r²SCAN+rVV10 search for saddles and their ends in the DFT code, with the learned potential PET-MAD choosing the steps, 4 runs (122 atoms): 125 to 249 s each on one H200.", "anneals by molecular dynamics, and relaxations with a learned potential, and not DFT, 3 runs (105 to 122 atoms): 50 to 93 s each on one shared H100.", "rev-vdW-DF2 single point, with a search for lower electronic states, 3 runs (105 to 122 atoms): 42 to 85 s each on 16 vCPUs (AMD EPYC, Intel Xeon).", "optB88-vdW single point, with a search for lower electronic states, 3 runs (105 to 122 atoms): 45 to 58 s each on 16 vCPUs (AMD EPYC, Intel Xeon).", "HSE06-D3(BJ) single point, with a search for lower electronic states, 2 runs (120 to 122 atoms): 11 to 12 s each on one H200.", "ωB97M-V single point, with a search for lower electronic states, 2 runs (120 to 122 atoms): 22 to 30 s each on one H200.", "rev-vdW-DF2 single point of a molecule in the DFT code, with a search for lower electronic states, 4 runs (2 to 17 atoms): 10 to 68 s each on 8 vCPUs (AMD EPYC, Intel Xeon).", "optB88-vdW single point of a molecule in the DFT code, with a search for lower electronic states, 4 runs (2 to 17 atoms): 10 to 70 s each on 8 vCPUs (AMD EPYC, Intel Xeon).", "HSE06-D3(BJ) single point of a molecule in the DFT code, with a search for lower electronic states, 2 runs (2 atoms): 9 to 15 s each on 8 vCPUs (AMD EPYC, Intel Xeon).", "ωB97M-V single point of a molecule in the DFT code, with a search for lower electronic states, 2 runs (2 atoms): 25 to 43 s each on 8 vCPUs (AMD EPYC, Intel Xeon).", "rev-vdW-DF2 single points on 4 structures in the DFT code, with a search for lower electronic states, 2 runs (122 atoms): 131 to 162 s each on 16 vCPUs (AMD EPYC).", "optB88-vdW single points on 4 structures in the DFT code, with a search for lower electronic states, 2 runs (122 atoms): 159 to 383 s each on 16 vCPUs (AMD EPYC, Intel Xeon).", "HSE06-D3(BJ) single points on 4 structures in the DFT code, with a search for lower electronic states (122 atoms): 63 s on one H200.", "ωB97M-V single points on 4 structures in the DFT code, with a search for lower electronic states (122 atoms): 82 s on one H200.", "rev-vdW-DF2 single points on 5 structures in the DFT code, with a search for lower electronic states (122 atoms): 167 s on 16 vCPUs (AMD EPYC).", "optB88-vdW single points on 5 structures in the DFT code, with a search for lower electronic states (122 atoms): 337 s on 16 vCPUs (AMD EPYC).", "HSE06-D3(BJ) single points on 5 structures in the DFT code, with a search for lower electronic states (122 atoms): 65 s on one H200.", "ωB97M-V single points on 5 structures in the DFT code, with a search for lower electronic states (122 atoms): 134 s on one H200.", "r²SCAN+rVV10 search for saddles and their ends in the DFT code, with the learned potential PET-MAD choosing the steps (122 atoms): 966 s on 32 vCPUs (Intel Xeon).", "HSE06-D3(BJ) single point of a molecule in the DFT code, with a search for lower electronic states, 2 runs (17 atoms): 32 to 62 s each on 16 vCPUs (AMD EPYC, Intel Xeon).", "ωB97M-V single point of a molecule in the DFT code, with a search for lower electronic states, 2 runs (17 atoms): 309 to 329 s each on 16 vCPUs (Intel Xeon).", "HSE06-D3(BJ) single points on 4 structures in the DFT code, with a search for lower electronic states (122 atoms): 1,400 s on 16 vCPUs (Intel Xeon).", "ωB97M-V single points on 4 structures in the DFT code, with a search for lower electronic states (122 atoms): 1,526 s on 16 vCPUs (AMD EPYC).", "r²SCAN+rVV10 force constants by finite differences in the DFT code, 18 runs (105 to 122 atoms): 93 to 1,843 s each on 16 vCPUs (AMD EPYC, Intel Xeon).", "r²SCAN+rVV10 force constants by finite differences in the DFT code, 4 runs (2 to 17 atoms): 25 to 1,502 s each on 8 vCPUs (AMD EPYC, Intel Xeon).", "HSE06-D3(BJ) single point, with a search for lower electronic states (105 atoms): 176 s on 16 vCPUs (Intel Xeon).", "ωB97M-V single point, with a search for lower electronic states (105 atoms): 774 s on 16 vCPUs (Intel Xeon)."]}